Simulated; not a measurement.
{"property": "capture of carriers at a defect's level", "host": "monoclinic HfO₂", "formula": "HfO2", "space_group": "P2_1/c", "defect": "Lu on a site of Hf next to Y on a site of Hf", "symbol": "Lu_Hf–Y_Hf", "level": "(+1/0)", "series": ["Capture at the levels of Lu_Hf–Y_Hf in monoclinic HfO₂", "Capture at the (+1/0) level of Lu_Hf in monoclinic HfO₂, alone and with a neighbouring defect", "Capture at the (+1/0) level of Y_Hf in monoclinic HfO₂, alone and with a neighbouring defect"], "method": "Every value is calculated by DFT, and not measured, in our plane-wave PAW DFT code. Each is under its method's name: the screened hybrid HSE06; DD-r²SCAN, which is r²SCAN with a share of 1/ε∞ = 0.22 of unscreened exact exchange; the middle-range hybrid HISS; or plain r²SCAN, whose gap is too narrow. The cell has 144 sites, on r²SCAN's lattice, with one mean-value k-point and smooth cutoffs centred on 510 eV (HSE06 and HISS) and 540 eV (DD-r²SCAN and r²SCAN). Each charge's start came from a search of many sites, shapes and spins in r²SCAN and HSE06, on an earlier build. HSE06 relaxed those starts. To find two states that a downhill path joins, one charge's structure is then given the other charge and relaxed. Each method relaxed both states at those spins, and followed each along the line through the minima, with closed shells kept unpolarised. Lower electronic states were searched for at both minima's structures, and not at the other points. The points take a looser SCF tolerance than the default, which moved a test's energy by under 0.2 meV. Where the carrier leaves its orbital on the defect, the difference of the two curves is extended as a straight line. Levels have Kumagai and Oba's correction (Phys. Rev. B 89, 195205), and count from that method's own band edges. The ions beyond the cell are added, as a second vibration that a point charge displaces, to the relaxation energies, Huang–Rhys factors, light, barriers and cross-sections. Cross-sections follow Alkauskas, Yan and Van de Walle (Phys. Rev. B 90, 075202), on each method's anharmonic curves. All take HSE06's electron–phonon coupling with the bands within 26 meV of the edge, uncorrected for the cell's charge, and a point charge's Sommerfeld factor at HSE06's harmonic mean mass. That analysis is by our own code. There is no spin–orbit coupling, dispersion term, vibrational entropy or narrowing of the gap by vibrations.", "lab_check": {"result": "This kind missed most of the marks that were set before it was compared with measurements. Only its levels passed. The figures are HSE06's, mostly for Si, Ge and GaN, and no gate oxide or silicon nitride was checked.", "levels": "Passed in HSE06 and DD-r²SCAN, and missed in the other two. 55 of 57 were found, and missed by 0.13 eV on average (10% of the gap), and by up to 0.67. DD-r²SCAN's missed by 0.13, HISS's by 0.18 and r²SCAN's by 0.28. Differences within a host missed by 0.14 eV, which is 90% of their mean size, though those over 0.2 eV had the right sign in 93% of pairs. The only three in oxides (Ga₂O₃ and ZnO) were all about 0.4 eV too shallow (34 to 71% of their depth). HSE06's gaps of GaN and AlN are 8% too narrow, and the other hybrids' 5 to 16% too wide. Oxides' gaps may be further off.", "relaxation_energies": "Missed. 20 were too large by 0.17 eV on average (53% of the measured mean), as an offset and not a factor, and the other hybrids' were larger still. In GaN about 0.07 eV of that comes from how the measured ones are defined. Changes within a host were good to 28%, and those over 0.1 eV had the right sign in 96% of pairs. Ten phonon energies were 37% too low, largely as they leave out the ions beyond the cell.", "light": "Missed. All 16 energies were too low, by 0.45 eV on average (17%; DD-r²SCAN's missed by 12% and HISS's by 11%) and by up to 1.3 in ZnO, though changes over 0.2 eV within a host all had the right sign. Ten widths in GaN were within 11% on average, but their order was unreliable.", "cross_sections": "Missed badly. 30 of 44 got a value. The 16 that release under three times their relaxation energy were off by a median factor of 10, and by up to 10⁵. The other 14 were off by a median factor of about 6,000, and by up to 10¹⁰ or more, nearly all too low, as were all 7 at attractive centres.", "barriers": "Missed. The cross-sections' own had a value for only 11, which missed by 0.02 eV on average, or as much as their size. Of the 16 classical barriers on the curves, 8 were under 0.1 eV, and the rest were 0.12 to 2.3 eV. So a high barrier or a small cross-section here doesn't show that the real capture is slow."}, "known_error": "A random sample, of 69 levels of 25 defects, was repeated in HSE06 in a cell about twice as large, at one k-point. In gaps over 2 eV the levels moved by 0.3% of the gap on average, the relaxation energies by 1.5% of their mean and the barriers by 5% of theirs. In narrower gaps those were 1.3%, 7% and 27%, the last mostly in a few cases. Cross-sections typically moved under twofold, but at worst by over 10⁵ (in Ge). By the later, fuller set of those repeats, about one in nine distances between the minima, and one in seven Huang–Rhys factors, moved by 10% or more. Searching 26 crossings in all coordinates changed their barriers by about 20% of their mean, and lowered 5 by over 0.1 eV. In a small cell, VASP's HSE06 repeated 172 sums of the two relaxation energies to 0.3% of their mean in the wider gaps, and to 0.5% in the narrower. In one more it ended in another electronic state, and was 55% higher. A barrier that rests on an extended curve is rough. Searching 61 defects again, with three times the random moves, found a lower state at 7 of their 183 stable charges (4%).", "definitions": "Q is the mass-weighted distance along the straight line from the higher charge's minimum (x = 0) to the lower's (x = 1). A charge's relaxation energy is its energy at the other's structure above its own minimum. Its phonon energy is from the cell's curvature along Q about that minimum, and its Huang–Rhys factor counts the phonons in its relaxation. A barrier on the curves is the least classical energy at which the two states meet, with the carrier at its band's edge. Tunnelling or a crossing off the line can make a real activation energy far lower, and a repulsive centre's field adds to it. Marcus's is (released − λ)²/4λ, for the mean relaxation energy λ, where the two are within twofold. A capture is inverted if it releases more than the final charge's relaxation energy. Light's energies are vertical ones, between the level and that band's edge. They're given where they lie in the gap and both charges keep the carrier on the defect, and don't show that it glows. A width is at half height, for a Gaussian. It takes one vibration along the line for all those in the cell, and so is narrower than they would give wherever soft and stiff ones both take part. A cross-section is for direct capture by many phonons alone, into one final structure, and is the coefficient over √(3kT/m), with the density-of-states mass. It leaves out capture through excited or hydrogen-like states, other vibrations, Auger capture and light, so a real one can be far larger. The carrier is taken to be in its band, though many oxides trap holes by themselves. A host's atom between the sites, with an empty site beside it, has sometimes just swung aside by about 1 Å, with its bonds whole. A small v is a vacancy.", "notes_with_values_in_HSE06_unless_they_name_another_method": ["In this host HSE06 traps a hole with no defect, about 0.11 eV from its band's edge. So a defect binds one only by as much as its level is deeper than that.", "Some of these results are doubtful; see the notes after them."], "band_gap_eV": {"HSE06": 5.72, "DD-r²SCAN": 6.58, "HISS": 6.58, "r²SCAN": 4.59}, "level_above_valence_band_eV": {"HSE06": 0.44, "DD-r²SCAN": 0.79, "HISS": 0.78, "r²SCAN": -0.01}, "distance_between_the_minima_u½Å": {"HSE06": 2.83, "DD-r²SCAN": 2.91, "HISS": 3.1, "r²SCAN": 1.84}, "longest_move_of_an_atom_Å": {"HSE06": 0.15, "DD-r²SCAN": 0.15, "HISS": 0.14, "r²SCAN": 0.11}, "part_of_each_relaxation_energy_from_ions_beyond_the_cell_eV": 0.28, "states": [{"charge": 1, "net_spin_μB": 1, "structure_in_HSE06": "One O lies between the sites, with 1 O at 1.33 Å, 1 Hf at 2.29 Å and 1 Lu at 2.32 Å. One Lu lies on a 7-fold site of Hf, with 7 O at 2.10 to 2.45 Å. One Y lies on a 7-fold site of Hf, with 6 O at 2.15 to 2.30 Å. A 3-fold site of O is empty, 1.00 Å from the O, 2.27 Å from the Lu and 2.27 Å from the Y.", "relaxation_is_a_rough_one_from_an_extended_curve_in": "HSE06, DD-r²SCAN, HISS and r²SCAN", "relaxation_energy_eV": {"HSE06": 1.03, "DD-r²SCAN": 0.95, "HISS": 1.23, "r²SCAN": 0.45}, "phonon_energy_meV": {"HSE06": 29, "DD-r²SCAN": 31, "HISS": 33, "r²SCAN": 20}, "Huang_Rhys_factor": {"HSE06": 29.0, "DD-r²SCAN": 25.0, "HISS": 32.0, "r²SCAN": 12.0}}, {"charge": 0, "net_spin_μB": 0, "structure_in_HSE06": "One Y lies on a 7-fold site of Hf, with 7 O at 2.16 to 3.05 Å. Those two atoms are 3.62 Å apart. Of the host's other atoms, these have drawn together: O–O from 2.79 to 1.45 Å.", "relaxation_energy_eV": {"HSE06": 1.3, "DD-r²SCAN": 1.39, "HISS": 1.57, "r²SCAN": 0.67}, "phonon_energy_meV": {"HSE06": 32, "DD-r²SCAN": 33, "HISS": 33, "r²SCAN": 31}, "Huang_Rhys_factor": {"HSE06": 35.0, "DD-r²SCAN": 37.0, "HISS": 43.0, "r²SCAN": 16.0}}], "electron_capture": {"reaction": "Lu_Hf–Y_Hf(+1) + e⁻ → Lu_Hf–Y_Hf(0)", "centre": "attractive", "energy_released_eV": {"HSE06": 5.28, "DD-r²SCAN": 5.79, "HISS": 5.79, "r²SCAN": 4.6}, "barrier_rests_on_an_extended_curve_in": "r²SCAN", "barrier_on_the_curves_eV": {"HSE06": "over 2.5", "DD-r²SCAN": "over 2.5", "HISS": "over 2.5", "r²SCAN": "over 2.5"}, "Marcus's_barrier_eV": {"HSE06": "over 2.5", "DD-r²SCAN": "over 2.5", "HISS": "over 2.5", "r²SCAN": "over 2.5"}, "emitted_light_eV": {"HSE06": 3.98, "DD-r²SCAN": 4.4, "HISS": 4.22, "r²SCAN": 3.92}, "its_width_at_0_K_eV": {"HSE06": 0.58, "DD-r²SCAN": 0.6, "HISS": 0.62, "r²SCAN": 0.49}, "doubts_on_the_cross_section": "In HSE06 the capture releases over three times its relaxation energy, where one vibration gives far too little, and other routes usually take over. An attractive centre often captures much faster through its hydrogen-like states.", "direct_multiphonon_cross_section_at_300_K_cm²": {"HSE06": "under 1e-24", "DD-r²SCAN": "under 1e-24", "HISS": "under 1e-24", "r²SCAN": "under 1e-24"}, "in_HSE06": {"coupling_eV_per_u½Å": 0.0083, "coupling_taken_at": "Lu_Hf–Y_Hf(+1)", "Sommerfeld_factor_at_300_K": 10.0}}, "hole_capture": {"reaction": "Lu_Hf–Y_Hf(0) + h⁺ → Lu_Hf–Y_Hf(+1)", "centre": "neutral", "energy_released_eV": {"HSE06": 0.44, "DD-r²SCAN": 0.79, "HISS": 0.78, "r²SCAN": -0.01}, "barrier_rests_on_an_extended_curve_in": "HSE06, DD-r²SCAN, HISS and r²SCAN", "barrier_on_the_curves_eV": {"HSE06": 0.09, "DD-r²SCAN": 0.01, "HISS": 0.05}, "Marcus's_barrier_eV": {"HSE06": 0.11, "DD-r²SCAN": 0.03, "HISS": 0.07, "r²SCAN": 0.15}, "absorbed_light_that_frees_the_carrier_eV": {"HSE06": 1.74, "DD-r²SCAN": 2.18, "HISS": 2.35, "r²SCAN": 0.66}, "doubts_on_the_cross_section": "A value over 1.4e-14 cm² passes what s-wave scattering allows at 300 K, so it only shows that the capture is very fast.", "direct_multiphonon_cross_section_at_300_K_cm²": {"HSE06": 4.9e-15, "DD-r²SCAN": 1.3e-13, "HISS": 2.7e-14, "r²SCAN": 7.3e-16}, "its_range_among_the_hybrids_in_decades": 1.4, "in_HSE06": {"coupling_eV_per_u½Å": 0.071, "coupling_taken_at": "Lu_Hf–Y_Hf(+1)", "Sommerfeld_factor_at_300_K": 1.0, "coefficient_at_300_K_cm³_per_s": 3.2e-08, "cross_section_cm²": {"150 K": 2.3e-15, "450 K": 7.5e-15}, "its_activation_energy_near_300_K_eV": 0.03}}, "agreement_between_methods": {"the_level_lies": {"in the gap's lower half": "HSE06, DD-r²SCAN and HISS", "outside the gap": "r²SCAN"}, "the_lower_barrier_on_the_curves_is": {"the hole's": "HSE06, DD-r²SCAN, HISS and r²SCAN"}, "the_electron's_capture_is": {"inverted": "HSE06, DD-r²SCAN, HISS and r²SCAN"}, "the_hole's_capture_is": {"not inverted": "HSE06, DD-r²SCAN, HISS and r²SCAN"}, "range_of_λ_among_the_hybrids_as_percent_of_its_mean": 19}, "atoms_in_HSE06": {"orbital_that_takes_the_carrier": "By Löwdin's projections at x = 0.5 and one k-point, which can make like atoms differ, it has 28% on O1 (mostly p), 21% on O2 (mostly p), 18% on O12 (mostly p) and 11% on O13 (mostly p), and 7% on the half of the atoms that is furthest from the defect.", "columns": "atom | place at x = 0, in Å from the defect's middle | move to x = 1, in Å | moments at x = 0 and 1, in μB | Bader charges likewise", "nearest_atoms": ["O1 | 0.52 0.38 1.07 | 0.00 -0.09 -0.09 | 0.38 0.00 | -0.47 -0.75", "Lu1 | -0.79 -1.52 0.76 | 0.04 0.04 0.01 | 0.02 0.00 | 2.21 2.21", "Y1 | -0.25 0.94 -1.91 | -0.01 -0.02 0.02 | 0.00 0.00 | 2.25 2.25", "O3 | -1.38 -2.91 -0.70 | 0.01 0.00 0.00 | 0.00 0.00 | -1.40 -1.41", "O4 | -1.80 -2.92 2.03 | 0.00 0.01 0.01 | 0.00 0.00 | -1.40 -1.41", "O5 | 1.16 -2.32 1.10 | 0.00 -0.09 0.00 | 0.02 0.00 | -1.38 -1.37", "O6 | -0.95 2.41 -3.32 | 0.01 -0.01 0.01 | 0.00 0.00 | -1.41 -1.41", "O7 | 0.96 -0.76 -2.48 | 0.00 -0.01 0.00 | 0.00 0.00 | -1.38 -1.38", "O8 | 1.61 1.91 -1.37 | -0.02 -0.01 0.00 | 0.00 0.00 | -1.38 -1.38", "O9 | -1.77 -0.29 -0.80 | -0.03 0.00 -0.01 | 0.00 0.00 | -1.43 -1.43", "O10 | -2.18 -0.18 1.91 | -0.04 0.01 -0.02 | 0.00 0.00 | -1.42 -1.42", "Hf1 | 2.48 1.36 0.41 | -0.11 -0.01 0.05 | 0.00 0.00 | 2.74 2.75", "O11 | -1.34 2.46 -0.58 | 0.00 0.01 0.00 | 0.00 0.00 | -1.41 -1.41", "O12 | 1.09 2.75 1.09 | 0.04 0.11 -0.02 | 0.15 0.00 | -1.28 -1.35", "O13 | 0.57 1.98 3.71 | 0.01 0.04 0.01 | 0.08 0.00 | -1.31 -1.36", "Hf2 | 1.99 -1.79 2.95 | -0.06 0.01 -0.03 | 0.01 0.00 | 2.74 2.75"]}, "curves_in_HSE06": {"columns": "x | Q in u½Å | the cell's energy in eV above its own minimum, of Lu_Hf–Y_Hf(+1) | of Lu_Hf–Y_Hf(0). Brackets mark a point that the curve leaves out, as one charge's electrons are changing their state there or before it, and a dash one that wasn't obtained.", "points": ["-1.55 | -4.40 | 2.619 | 6.987", "-1.17 | -3.32 | 1.418 | 4.997", "-0.80 | -2.26 | 0.621 | 3.377", "-0.43 | -1.22 | 0.171 | 2.112", "0.00 | 0.00 | 0.000 | 1.013", "0.25 | 0.71 | 0.048 | 0.565", "0.50 | 1.41 | 0.177 | 0.249", "0.75 | 2.12 | (0.344) | 0.062", "1.00 | 2.83 | (0.463) | 0.000", "1.38 | 3.89 | (0.619) | 0.137", "1.79 | 5.06 | (1.053) | 0.596", "2.21 | 6.26 | (1.819) | 1.394", "2.67 | 7.54 | – | 2.587"]}, "host_crystal": {"primitive_cell_Å": ["5.1136 0.0000 -0.0068", "0.0000 5.1816 0.0000", "-0.8647 0.0000 5.2237"], "supercell_matrix": [[-1, 2, -1], [1, 2, 1], [2, -1, -1]], "nearest_image_Å": 12.4, "means_over_directions_in_r²SCAN": {"optical_permittivity": 4.55, "static_permittivity": 17.6, "mean_longitudinal_optical_phonon_meV": 83}, "masses_of_one_band_and_valley_in_HSE06": {"electron": {"density_of_states": 1.6, "harmonic_mean": 1.3}, "hole": {"density_of_states": 3.1, "harmonic_mean": 2.7}}}, "notes_on_the_results": {"notes_with_values_in_HSE06_unless_they_name_another_method": ["The search for starts, in HSE06 or r²SCAN, met a state a little under its own lowest Lu_Hf–Y_Hf(+1), at this charge or another, in which the host had rearranged further or another defect had formed. That state wasn't taken as a start.", "When the search's Lu_Hf–Y_Hf(+1), which is 0.12 eV above the lowest, was given an electron, it relaxed to a state 0.13 eV above the lowest Lu_Hf–Y_Hf(0).", "In r²SCAN the level lies outside the gap, so one of the two charges would give up its carrier to a band.", "With no defect, this host traps two holes in HSE06 as an O–O bond, and this level is little deeper than that, if at all. "]}, "run_times": ["HSE06 relaxation and search for lower electronic states in our DFT code, 4 runs (144 atoms): 37 to 62 s each on one H100.", "HSE06 in our DFT code: both charges' relaxations, the points of both curves, and the searches for lower electronic states (144 atoms): 255 s on one H100.", "HSE06 relaxation of the perfect supercell, and band edges in the primitive cell, in our DFT code (144 atoms): 19 s on one H200.", "HSE06 electron–phonon couplings with the band edges in our DFT code (144 atoms): 120 s on one H100.", "DD-r²SCAN in our DFT code: both charges' relaxations, the points of both curves, and the searches for lower electronic states (144 atoms): 350 s on one H100.", "DD-r²SCAN relaxation of the perfect supercell, and band edges in the primitive cell, in our DFT code (144 atoms): 17 s on one H200.", "HISS in our DFT code: both charges' relaxations, the points of both curves, and the searches for lower electronic states (144 atoms): 294 s on one H100.", "HISS relaxation of the perfect supercell, and band edges in the primitive cell, in our DFT code (144 atoms): 49 s on one H200.", "r²SCAN in our DFT code: both charges' relaxations, the points of both curves, and the searches for lower electronic states (144 atoms): 1,282 s on 32 vCPUs (AMD EPYC 9755).", "r²SCAN relaxation of the perfect supercell, and band edges in the primitive cell, in our DFT code (144 atoms): 20 s on 32 vCPUs (AMD EPYC)."]}